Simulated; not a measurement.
{"formula": "HfTiSn", "space_group": "P-62m", "property": "electric field gradients and quadrupole couplings", "method": {"name": "r²SCAN", "program": "dft", "known_error": "In our tests on 74 crystals, 83 quadrupole couplings of various elements lay typically 10% from the measured ones, and within 25% four times in five, though small ones can be far off."}, "notes": ["The gradients are for atoms at rest. Vzz is the tensor's principal value of largest size. A coupling is the size of eQVzz/h, for the isotope's tabulated quadrupole moment Q (Stone, IAEA, INDC(NDS)-0833, 2021). A site's number counts its element's sites in the structure's order.", "Spin–orbit coupling is left out, which can move the gradients at and beside Hf and Sn. In our tests it moved some heavy elements' by next to nothing, and Bi's in Bi₂Se₃ by over half."], "caution": "Some of these results are doubtful; see the notes after them.", "structure": {"cell": {"a": 7.434, "c": 3.837}, "sites": [["Hf", "3f", 0.4023, 0, 0], ["Ti", "3g", 0.7445, 0, 0.5], ["Sn", "1a", 0, 0, 0], ["Sn", "2d", "1/3", "2/3", 0.5]], "relaxed_in": "r²SCAN", "starting_structure": "a calculated one from the Open Quantum Materials Database"}, "values": {"sites": {"Hf": {"Vzz_1e21_V_per_m2": 9.19, "asymmetry": 0.8, "isotope": "177Hf", "quadrupole_coupling_size_MHz": 749, "highest_NQR_line_MHz": 149}, "Ti": {"Vzz_1e21_V_per_m2": 1.48, "asymmetry": 0.57, "Vzz_axis": "along c", "isotope": "49Ti", "quadrupole_coupling_size_MHz": 8.83, "highest_NQR_line_MHz": 1.83}, "Sn1": {"Vzz_1e21_V_per_m2": -5.52, "asymmetry": 0.0}, "Sn2": {"Vzz_1e21_V_per_m2": 7.98, "asymmetry": 0.0}}}, "ground_state": {"method": "r²SCAN", "program": "dft", "energy_above_hull_meV_per_atom": 43, "magnetic_order": "none"}, "notes_on_the_results": {"notes": ["At Hf, Sn1 and Sn2, a coarser mesh of k-points may change the gradient by up to a quarter, or by 0.04 × 10²¹ V/m² where it is small.", "Where the asymmetry is near 1, Vzz's sign and axis say little."]}, "run_times": {"this_property": ["r²SCAN single point with electric field gradients (9 atoms, 2,541 k-points): 52 s on 16 vCPUs (Intel Xeon).", "r²SCAN single point with electric field gradients (9 atoms, 1,377 k-points): 1.7 min on 4 vCPUs (Intel Xeon).", "Together these used 21 vCPU-minutes."]}}